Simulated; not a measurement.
{"formula": "HfNbMoZn", "space_group": "P4mm", "property": "electric field gradients and quadrupole couplings", "method": {"name": "r²SCAN", "program": "dft", "known_error": "In our tests on 74 crystals, 83 quadrupole couplings of various elements lay typically 10% from the measured ones, and within 25% four times in five, though small ones can be far off."}, "notes": ["The gradients are for atoms at rest. Vzz is the tensor's principal value of largest size. A coupling is the size of eQVzz/h, for the isotope's tabulated quadrupole moment Q (Stone, IAEA, INDC(NDS)-0833, 2021).", "Spin–orbit coupling is left out, which can move the gradients at and beside Hf. In our tests it moved some heavy elements' by next to nothing, and Bi's in Bi₂Se₃ by over half."], "caution": "Some of these results are doubtful; see the notes after them.", "values": {"sites": {"Hf": {"Vzz_1e21_V_per_m2": 4.12, "asymmetry": 0.0, "isotope": "177Hf", "quadrupole_coupling_size_MHz": 336, "highest_NQR_line_MHz": 71.9}, "Nb": {"Vzz_1e21_V_per_m2": 3.95, "asymmetry": 0.0, "Vzz_axis": "along c (towards a neighbouring Hf)", "isotope": "93Nb", "quadrupole_coupling_size_MHz": 30.6, "highest_NQR_line_MHz": 5.1}, "Mo": {"Vzz_1e21_V_per_m2": 4.81, "asymmetry": 0.0, "isotope": "95Mo", "quadrupole_coupling_size_MHz": 2.56, "highest_NQR_line_MHz": 0.768}, "Zn": {"Vzz_1e21_V_per_m2": -2.01, "asymmetry": 0.0, "isotope": "67Zn", "quadrupole_coupling_size_MHz": 5.93, "highest_NQR_line_MHz": 1.78}}}, "structure": {"cell": {"a": 3.322, "c": 6.246}, "sites": [["Hf", "1a", 0, 0, 0], ["Nb", "1a", 0, 0, 0.4888], ["Mo", "1b", 0.5, 0.5, 0.2604], ["Zn", "1b", 0.5, 0.5, 0.7369]], "relaxed_in": "r²SCAN", "starting_structure": "a calculated one from the Alexandria database"}, "ground_state": {"method": "r²SCAN", "program": "dft", "energy_above_hull_meV_per_atom": 34, "magnetic_order": "none"}, "notes_on_the_results": {"notes": ["By Löwdin's projections, Nb's d orbitals hold 4.47 electrons, and dxy + dx²−y² − (dxz + dyz)/2 − dz² is +0.01, with z along the axis of Vzz. These counts move charge from anions to cations, so they compare only between sites with like neighbours, and to about 0.03 electron. A positive imbalance makes Vzz more positive, but uneven p orbitals, which aren't counted, often outweigh it.", "At Hf, Mo and Zn, a coarser mesh of k-points may change the gradient by up to a quarter, or by 0.04 × 10²¹ V/m² where it is small."]}, "run_times": {"this_property": ["r²SCAN single point with electric field gradients (4 atoms, 14,872 k-points): 34 s on 16 vCPUs (AMD EPYC).", "r²SCAN single point with electric field gradients (4 atoms, 5,776 k-points): 43 s on 4 vCPUs (AMD EPYC).", "r²SCAN single point (4 atoms, 3,072 k-points): 32 s on 4 vCPUs (AMD EPYC).", "Together these used 14 vCPU-minutes."]}}